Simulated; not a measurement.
{"formula": "Er3CuSiS7", "space_group": "P6_3", "property": "surface energy and band edges", "of": {"face": "(1 0 -1 0)", "termination": "S, with S at 0.48 Å and Er at 1.00 Å beneath it as cut"}, "method": {"name": "r²SCAN on a slab, with HSE06 for the band edges that are marked so", "program": "our DFT code", "known_error": "In our tests on ten faces, ionisation energies were on average 0.4 eV off in HSE06 and 0.8 in r²SCAN, and up to 1.1 and 1.7 too low (MgO), and seven faces' affinities 0.3 and 0.4 eV off on average, and up to 0.9 and 1.2; the surface energy is untested."}, "notes": ["The cut breaks 14.4 Er–S (2.76 to 2.99 Å) bonds per nm², for the two new faces together.", "The band edges leave out the 4f levels of Er, which may really lie in the gap and set the ionisation energy or the affinity.", "The slab is bare and stoichiometric. A learned potential (PET-OMat) chose its cut and starting positions, from which r²SCAN relaxed it, with its middle held. A reconstruction may have been missed.", "The remaining notes are on the crystal's structure and ground state.", "Er is calculated as trivalent, with its 4f electrons held in the core, so their moment and levels are left out. Its PAW file is pslibrary's, regenerated with an added f projector that was set by agreement with VASP.", "r²SCAN puts Cu's and Ag's filled d levels too high, so such a compound's gap is typically 0.6 to 1.1 eV too narrow, and can close."], "values": {"surface_energy_J_per_m2": 0.68, "ionisation_energy_eV": 5.87, "electron_affinity_eV": 3.69, "ionisation_energy_hse06_eV": 6.34, "electron_affinity_hse06_eV": 3.49, "gap_at_face_eV": 2.18, "tensile_surface_stress_averaged_over_directions_N_per_m": 1.1, "outer_atoms_move_out_from_slab_middle_A": {"S": -0.01}}, "structure": {"cell": {"a": 9.769, "c": 5.693}, "sites": [["Er", "6c", 0.1323, 0.358, 0], ["Cu", "2a", 0, 0, 0.4436], ["Si", "2b", "1/3", "2/3", 0.5891], ["S", "2b", "1/3", "2/3", 0.2196], ["S", "6c", 0.0982, 0.259, 0.4634], ["S", "6c", 0.1048, 0.581, 0.7393]], "relaxed_in": "r²SCAN", "starting_structure": "a calculated one from the Materials Project", "slab": {"atoms": 72, "thickness_A": 25.4, "surface_cell": {"a": 5.69, "b": 9.77, "gamma": 90.0}}}, "ground_state": {"method": "r²SCAN", "program": "our DFT code", "energy_above_hull_meV_per_atom": 0, "magnetic_order_without_4f_moments": "none"}, "run_times": {"this_property": ["The learned potential PET-OMat, first guess at the structure, which DFT may not use (24 atoms): 11 s on 4 vCPUs (AMD EPYC).", "The learned potential PET-OMat, screening and relaxations of candidate slabs, 5 runs (at most 128 atoms): from 64 s (1 face) to 8.3 min (13 faces) on 16 vCPUs (AMD EPYC), summing to 15 min.", "Our DFT code, r²SCAN relaxation in a fixed cell, 6 runs (cell with vacuum): from 26 s (48 atoms, 6 k-points, 5 steps) to 79 s (120 atoms, 3 k-points, 6 steps) on 16 vCPUs, summing to 5.9 min.", "Our DFT code, r²SCAN single point, 23 runs: from 12 s (48 atoms, 6 k-points, cell with vacuum) to 15 min (120 atoms, 30 k-points, cell with vacuum) on 16 vCPUs (AMD EPYC), summing to 63 min.", "Our DFT code, r²SCAN single point, 5 runs (24 atoms): from 20 s to 38 s (both of those: 36 k-points) on 4 vCPUs (Intel Xeon), summing to 2.4 min.", "Our DFT code, r²SCAN single point with band energies, 3 runs (bands at 18 k-points, cell with vacuum): from 96 s (72 atoms, 12 k-points) to 5.6 min (120 atoms, 8 k-points) on 16 vCPUs (AMD EPYC), summing to 13 min.", "Our DFT code, r²SCAN single point with band energies (24 atoms, 36 k-points, bands at 1 k-point): 22 s on 4 vCPUs (Intel Xeon).", "Our DFT code, HSE06 single point with band energies (24 atoms, 36 k-points, bands at 4 k-points): 4.3 min on 16 vCPUs (Intel Xeon).", "Our DFT code, HSE06 single point, 3 runs (cell with vacuum): from 24 min (48 atoms, 6 k-points) to 37 min (72 atoms, 3 k-points) on 16 vCPUs (AMD EPYC), summing to 95 min.", "Together these used 52 vCPU-hours.", "These runs were for 9 cuts of its faces together."]}}